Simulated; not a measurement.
{"formula": "MgZnPtO4", "space_group": "Imma", "property": "phonon spectrum", "method": {"name": "harmonic phonons by finite displacements in r²SCAN", "program": "The DFT code for the forces and phonopy 4.13 for the interpolation, with our own scripts for the force constants and sums", "known_error": "In our tests of r²SCAN on insulators without moments, the highest optical frequency at Γ, without any longitudinal shift, was typically 1.3% from the measured one (91 crystals) and the entropy at 298 K 1.2% (62), with nine in ten within about 6 and 4%, but one soft polar mode was 30% too low."}, "notes": ["The force constants are from frozen waves at 5 distinct wavevectors, on a superlattice that is at least 11 Å across.", "The LO–TO splitting is from Born charges and ε∞ found by perturbation theory with r²SCAN.", "The optical frequencies at Γ are without the shift of the longitudinal modes.", "The sums over the modes are given whether or not the crystal survives to each temperature, and leave out anharmonicity and thermal expansion.", "An instability between the calculated wavevectors could be missed, as could a weak one to a uniform strain.", "The Debye temperature is that of a Debye spectrum with the same mean frequency, and can lie far from the usual one, which rests on the sound waves.", "The dispersion's lines are in the reciprocal axes of the conventional cell, and run from Γ up to the wave that doubles the primitive cell. A point with * is interpolated, which is least sure for the lowest branches, and can make a real mode imaginary. At ζ = 0 the longitudinal modes have their shift for that direction.", "Wavevectors q are in the reciprocal axes of the conventional cell.", "The values leave out spin–orbit coupling.", "The remaining notes are on the crystal's structure and ground state.", "The gap of an oxide of Zn, Cd, In or tetravalent Sn in r²SCAN is often half the real one."], "structure": {"cell": {"a": 5.913, "b": 6.125, "c": 8.488}, "sites": [["Mg", "4c", 0.25, 0.25, 0.25], ["Zn", "4e", 0, 0.25, 0.6479], ["Pt", "4a", 0, 0, 0], ["O", "8h", 0, 0.0215, 0.2384], ["O", "8i", 0.2263, 0.25, 0.0025]], "relaxed_in": "r²SCAN", "starting_structure": "a calculated one from the Alexandria database"}, "values": {"has_imaginary_modes": false, "highest_frequency_cm-1": 687, "optical_frequencies_at_gamma_cm-1": [136, 138, 149, 160, 162, 165, 173, 174, 191, 260, 296, 316, 317, 328, 339, 361, 361, 446, 452, 459, 474, 479, 485, 496, 500, 507, 535, 537, 543, 545, 548, 568, 578, 579, 596, 604, 618, 645, 649], "highest_longitudinal_frequency_at_gamma_cm-1": 687, "frequencies_at_zone_boundary_cm-1": {"q = (1/2, 0, 1/2)": [70, 77, 123, 128, 131, 142, 142, 170, 171, 175, 183, 265, 266, 285, 319, 321, 332, 360, 366, 404, 410, 441, 442, 472, 479, 485, 495, 514, 517, 533, 541, 547, 552, 562, 565, 575, 591, 598, 609, 610, 642, 673], "q = (0, 1/2, 1/2)": [91, 98, 100, 105, 147, 147, 155, 166, 173, 178, 190, 196, 220, 286, 307, 307, 340, 345, 401, 408, 417, 431, 453, 470, 482, 486, 490, 503, 504, 518, 523, 535, 568, 576, 578, 578, 601, 610, 624, 634, 642, 673], "q = (0, 0, 1)": [98, 109, 120, 122, 141, 142, 163, 164, 169, 175, 179, 190, 268, 278, 280, 300, 357, 365, 399, 416, 440, 442, 451, 466, 476, 477, 493, 502, 507, 533, 545, 549, 568, 572, 574, 579, 580, 584, 602, 612, 650, 652], "q = (1/2, 1/2, 0)": [106, 106, 121, 121, 138, 138, 162, 162, 183, 183, 208, 208, 278, 278, 304, 304, 342, 342, 396, 396, 434, 434, 440, 440, 491, 491, 508, 508, 526, 526, 541, 541, 547, 547, 580, 580, 605, 605, 626, 626, 638, 638]}, "dispersion_cm-1": {"(ζ, 0, 0)": {"ζ = 0": [0, 0, 0, 138, 149, 160, 162, 165, 171, 173, 174, 191, 260, 296, 316, 323, 328, 339, 361, 361, 446, 457, 459, 474, 479, 496, 500, 507, 520, 535, 537, 543, 545, 548, 568, 578, 596, 604, 618, 645, 649, 649], "ζ = 1/2*": [73, 85, 116, 133, 138, 144, 152, 171, 172, 172, 173, 254, 274, 279, 317, 333, 341, 342, 376, 393, 416, 437, 455, 460, 487, 488, 497, 511, 515, 538, 539, 547, 556, 562, 564, 575, 579, 596, 613, 617, 645, 659], "ζ = 1": [98, 109, 120, 122, 141, 142, 163, 164, 169, 175, 179, 190, 268, 278, 280, 300, 357, 365, 399, 416, 440, 442, 451, 466, 476, 477, 493, 502, 507, 533, 545, 549, 568, 572, 574, 579, 580, 584, 602, 612, 650, 652]}, "(0, ζ, 0)": {"ζ = 0": [0, 0, 0, 136, 139, 149, 160, 162, 165, 174, 178, 191, 260, 296, 316, 317, 328, 339, 361, 362, 446, 452, 459, 474, 479, 485, 499, 500, 507, 535, 537, 543, 548, 568, 578, 579, 591, 596, 618, 645, 649, 681], "ζ = 1/2*": [82, 91, 117, 128, 139, 147, 155, 162, 167, 176, 177, 207, 219, 291, 298, 319, 333, 350, 393, 403, 424, 429, 454, 470, 482, 489, 497, 510, 510, 512, 532, 533, 556, 569, 576, 580, 591, 626, 626, 634, 644, 660], "ζ = 1": [98, 109, 120, 122, 141, 142, 163, 164, 169, 175, 179, 190, 268, 278, 280, 300, 357, 365, 399, 416, 440, 442, 451, 466, 476, 477, 493, 502, 507, 533, 545, 549, 568, 572, 574, 579, 580, 584, 602, 612, 650, 652]}, "(0, 0, ζ)": {"ζ = 0": [0, 0, 0, 136, 138, 149, 160, 162, 173, 174, 177, 191, 265, 296, 316, 317, 328, 339, 361, 361, 452, 454, 459, 479, 485, 486, 496, 500, 507, 535, 543, 545, 548, 568, 578, 579, 582, 604, 618, 622, 645, 687], "ζ = 1/2*": [59, 67, 99, 119, 145, 152, 155, 161, 170, 173, 177, 186, 266, 285, 297, 317, 341, 360, 372, 390, 441, 448, 468, 471, 479, 488, 492, 495, 503, 536, 544, 549, 549, 561, 563, 576, 599, 608, 611, 615, 648, 674], "ζ = 1": [98, 109, 120, 122, 141, 142, 163, 164, 169, 175, 179, 190, 268, 278, 280, 300, 357, 365, 399, 416, 440, 442, 451, 466, 476, 477, 493, 502, 507, 533, 545, 549, 568, 572, 574, 579, 580, 584, 602, 612, 650, 652]}}, "density_of_states": {"bin_width_cm-1": 40, "percent_of_modes": [0, 2, 5, 10, 10, 2, 2, 7, 4, 4, 5, 6, 11, 10, 9, 7, 4, 0]}, "mean_frequency_cm-1": 388, "mean_frequency_by_element_cm-1": {"Mg": 354, "Zn": 179, "Pt": 203, "O": 494}, "debye_temperature_of_the_mean_frequency_K": 743, "widest_gap_cm-1": 0, "zero_point_energy_meV_per_atom": 72.1, "vibrational_free_energy_meV_per_atom": {"50 K": 72, "100 K": 71, "200 K": 63, "298 K": 49, "600 K": -29, "1000 K": -187}, "vibrational_entropy_J_per_K_mol_atoms": {"50 K": 0.9, "100 K": 3.7, "200 K": 10.6, "298 K": 17.0, "600 K": 31.7, "1000 K": 43.8}, "isochoric_heat_capacity_J_per_K_mol_atoms": {"50 K": 2.2, "100 K": 6.4, "200 K": 13.8, "298 K": 18.3, "600 K": 22.9, "1000 K": 24.2}, "isochoric_specific_heat_at_298_K_J_per_g_K": 0.368, "mean_on_site_force_constant_N_per_m": {"Mg": 199, "Zn": 158, "Pt": 698, "O": 245}, "rms_displacement_along_one_axis_at_298_K_Å": {"Mg": 0.071, "Zn": 0.076, "Pt": 0.052, "O": 0.07}, "rms_displacement_along_one_axis_at_0_K_Å": {"Mg": 0.048, "Zn": 0.041, "Pt": 0.025, "O": 0.05}, "rms_displacement_by_axis_at_298_K_Å": {"Mg": {"a": 0.069, "b": 0.07, "c": 0.073}, "Zn": {"a": 0.085, "b": 0.067, "c": 0.075}, "Pt": {"a": 0.055, "b": 0.046, "c": 0.053}, "O": {"a": 0.072, "b": 0.066, "c": 0.071}}}, "ground_state": {"method": "r²SCAN", "program": "dft", "energy_above_hull_meV_per_atom": 0, "magnetic_order": "none"}, "notes_on_the_results": {"notes": ["The zone's boundary is listed only where a wave doubles the cell. The softest mode there has 67% of its kinetic energy on Pt, 16% on O and 13% on Zn.", "The spectrum has no gap wider than 6 cm⁻¹."]}, "run_times": {"this_property": ["r²SCAN single point (14 atoms, 6×6×6 k-mesh): 19 s on 4 vCPUs (AMD EPYC).", "r²SCAN single point, 64 runs: from 11 s (14 atoms, 6×6×6 k-mesh) to 31 s (28 atoms, 108 k-points) on 16 vCPUs (AMD EPYC), summing to 21 min.", "r²SCAN DFPT permittivity and Born charges with their ground state (14 atoms, 144 k-points, further k-points of its own for the field's response): 40 s on 16 vCPUs (Intel Xeon).", "phonopy, phonon spectrum and thermal properties from given force constants (14 atoms): 6 s on 4 vCPUs (AMD EPYC).", "phonopy, phonon density of states from given force constants (14 atoms): 3 s on 4 vCPUs (AMD EPYC).", "phonopy, phonon dispersion from given force constants (14 atoms): 2 s on 4 vCPUs (AMD EPYC).", "Together these used 5.9 vCPU-hours."]}}